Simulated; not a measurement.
{"material": "NbRh on CdZnTe₂(001)", "family": "metallic compounds on III–V and II–VI semiconductors", "design": {"semiconductor": "CdZnTe2", "face": "(001)", "contact": "NbRh"}, "name": "NbRh on CdZnTe₂(001)", "semiconductor": "CdZnTe2", "semiconductor_face": "(001)", "contact": "NbRh", "contact_structure": "relaxed from COD 2310202", "contact_space_group": "P4/mmm", "spin": "none, so any magnetic order is left out", "terminating_element": null, "segregated_element": null, "method": "Periodic cells of alternating semiconductor and contact, each with two interfaces and its own orientation of the contact, which takes the strain. The learned potential PET-MAD chose each cell's endings and arrangement. Our DFT code then relaxed all but the semiconductor's middle in r²SCAN (with that build's own PAW datasets, at 480 eV). That build's own runs of the bulk crystals set its energies and levels against tables of the crystals' lattices, energies of formation and HSE06 band edges. Those tables and the comparison with measurements were made beforehand, with older builds of our DFT code. A barrier joins r²SCAN's Fermi level to the bulk's HSE06 band edges through the electrostatic potential in that middle, with spin–orbit coupling in the valence edge. It and the interface energy are means of the cell's two interfaces. The interface energy is against the bulk semiconductor and the strained contact, whose strain energy is the learned potential's, at the chemical potentials given, which are in the middle of any range that is left free, and against the pure element for any added atoms. That with no reservoir has each cell at the potentials that favour it least, of those that the two crystals allow with the difference between the two mixed elements held as given. A relaxation has settled once its forces are under 0.12 eV/Å and the next step promises under 0.03 eV, or once they are under 0.35 eV/Å and two steps have gained under 0.03 eV.", "check_against_measurements": {"summary": "This method failed its comparison with measurements on such contacts. Against 47 published barriers of cleanly laid contacts on III–V crystals, nearly all pure metals and two on an antimony-covered face, it was 0.30 eV off (root mean square), and 0.19 eV too low on average. The difference between two contacts on one crystal was 0.22 eV off, which is worse than the 0.17 eV of predicting none, though the difference between two semiconductors under one metal did beat that. These compounds, the ordered alloys and interface energies are unchecked. So these values are this method's, and aren't known to be a real contact's.", "properties": {}}, "notes": ["with one cell, the barrier is that of the arrangement found, and another search could give a different one", "every interface is clean and at 0 K; the search lets the outer 3 to 4 Å of each crystal mix, which for a reactive metal can take up most or all of the contact, as that may be only 11 Å thick", "the search is short and can miss the lowest arrangement, and the barriers have no image lowering or band bending", "the k-mesh is shifted to leave out the zone's centre, so states at a band's very edge aren't sampled; a negative barrier means that the Fermi level lies in the band, and its size is rough", "VASP supplied the band edges' small steps from the k-mesh to the true extrema, and the spin–orbit shift", "the two mixed elements' chemical potentials differ as the energies of formation of CdTe and ZnTe do, or as nearly as the contact allows", "CdZnTe₂ is an ordered crystal, which stands for the alloy with equal parts", "a parent compound's calculated gap is 0.2 to 0.4 eV too narrow, so this crystal's is probably narrower than the real alloy's", "the comparison with measurements above has no II–VI crystal; in a separate one, electron barriers on ZnS, ZnTe and CdTe were nearly 0.4 eV too low"], "caution": "Some of these results are doubtful; see the notes after them.", "electron_barrier_eV": 0.86, "hole_barrier_eV": 0.61, "hse06_band_gap_eV": 1.48, "interface_energy_J_per_m2": 0.82, "interface_energy_with_no_reservoir_J_per_m2": 1.23, "values_are": "means over the cells", "cells_without_a_result": 0, "barrier_standard_error_eV": 0.14, "barrier_standard_error_is": "from the 0.14 eV by which such a contact's cells usually scatter", "chemical_potentials_against_the_elements_eV": {"Cd": -0.56, "Zn": -0.56, "Te": -0.56, "Nb": -0.45, "Rh": -0.45}, "cells": [{"contact_face": "(001)", "contact_strains_percent": [-0.8, -0.8], "area_angstrom2": 39.9, "formula": "Cd8Nb15Rh17Te17Zn7", "electron_barrier_eV": 0.86, "hole_barrier_eV": 0.61, "interface_energy_J_per_m2": 0.82, "k_mesh": [4, 4, 1], "largest_force_eV_per_angstrom": 0.072, "relaxation_settled": true, "thickest_mixed_layer_angstrom": 0.0, "contact_atoms": 32, "contact_atoms_over_3.6_angstrom_from_the_semiconductors": 15, "structure_from_the_learned_potential": {"lattice_angstrom": [[4.468, 4.468, 0.0], [-4.468, 4.468, 0.0], [-2.124, 0.005, 37.469]], "species": ["Nb", "Nb", "Nb", "Nb", "Nb", "Rh", "Rh", "Rh", "Rh", "Te", "Te", "Cd", "Cd", "Te", "Te", "Zn", "Zn", "Te", "Te", "Cd", "Cd", "Te", "Te", "Zn", "Zn", "Te", "Te", "Cd", "Cd", "Te", "Te", "Zn", "Zn", "Te", "Te", "Cd", "Cd", "Te", "Te", "Te", "Zn", "Rh", "Rh", "Rh", "Nb", "Nb", "Nb", "Nb", "Nb", "Rh", "Rh", "Rh", "Rh", "Rh", "Nb", "Nb", "Nb", "Nb", "Nb", "Rh", "Rh", "Rh", "Rh", "Rh"], "cartesian_positions_angstrom": [[-2.675, 5.332, -15.665], [2.673, 3.599, -15.667], [0.871, 7.128, -15.652], [-0.876, 1.8, -15.654], [-0.001, 4.463, -15.616], [-0.912, 6.283, -13.716], [0.912, 2.648, -13.719], [1.828, 5.366, -13.697], [-1.827, 3.562, -13.698], [-0.001, 8.93, -13.376], [-0.002, 4.462, -12.044], [2.232, 2.221, -11.211], [-2.233, 2.225, -11.198], [0.0, 2.153, -9.313], [-0.006, 6.78, -9.313], [0.001, -0.002, -7.794], [0.001, 4.465, -7.893], [2.234, 4.468, -6.376], [-2.234, 4.468, -6.376], [2.234, 2.234, -4.653], [2.234, 6.702, -4.653], [0.0, 6.702, -2.929], [0.0, 2.234, -2.929], [0.0, 0.0, -1.464], [0.0, 4.468, -1.464], [2.234, 4.468, -0.0], [-2.234, 4.468, -0.0], [2.234, 2.234, 1.724], [2.234, 6.702, 1.724], [0.0, 6.702, 3.447], [0.0, 2.234, 3.447], [0.0, 0.0, 4.912], [0.0, 4.468, 4.912], [2.234, 4.468, 6.376], [-2.234, 4.468, 6.376], [2.217, 2.256, 8.097], [2.251, 6.667, 8.121], [-0.017, 6.703, 9.8], [0.009, 2.336, 9.869], [2.27, 4.515, 11.893], [0.778, 8.082, 11.951], [1.449, 1.75, 12.164], [-0.287, 5.406, 12.18], [-1.21, 2.676, 12.235], [-1.227, 7.165, 14.05], [-0.341, 0.873, 14.065], [-2.102, 4.495, 14.077], [0.559, 3.545, 14.125], [1.427, 6.275, 14.132], [-1.216, 2.681, 16.015], [2.351, 4.475, 16.034], [1.456, 1.784, 16.013], [0.564, 8.047, 16.036], [-0.35, 5.376, 16.013], [1.447, 6.259, 17.96], [0.56, 3.572, 17.947], [-0.338, 0.902, 17.957], [-1.224, 7.154, 17.958], [-2.123, 4.472, 17.954], [-1.222, 2.696, 19.903], [2.346, 4.472, 19.863], [1.445, 1.783, 19.905], [0.568, 8.041, 19.907], [-0.342, 5.374, 19.9]]}, "structure_relaxed_in_r2scan": {"lattice_angstrom": [[4.468, 4.468, 0.0], [-4.468, 4.468, 0.0], [-2.118, 0.009, 37.486]], "species": ["Nb", "Nb", "Nb", "Nb", "Nb", "Rh", "Rh", "Rh", "Rh", "Te", "Te", "Cd", "Cd", "Te", "Te", "Zn", "Zn", "Te", "Te", "Cd", "Cd", "Te", "Te", "Zn", "Zn", "Te", "Te", "Cd", "Cd", "Te", "Te", "Zn", "Zn", "Te", "Te", "Cd", "Cd", "Te", "Te", "Te", "Zn", "Rh", "Rh", "Rh", "Nb", "Nb", "Nb", "Nb", "Nb", "Rh", "Rh", "Rh", "Rh", "Rh", "Nb", "Nb", "Nb", "Nb", "Nb", "Rh", "Rh", "Rh", "Rh", "Rh"], "cartesian_positions_angstrom": [[-2.628, 5.31, -15.658], [2.632, 3.614, -15.658], [0.848, 7.087, -15.643], [-0.85, 1.84, -15.638], [0.005, 4.466, -15.632], [-0.922, 6.258, -13.726], [0.926, 2.676, -13.729], [1.809, 5.383, -13.718], [-1.797, 3.554, -13.706], [0.007, 8.932, -13.39], [0.006, 4.468, -12.047], [2.238, 2.232, -11.208], [-2.228, 2.229, -11.212], [0.002, 2.148, -9.309], [0.005, 6.786, -9.312], [0.001, -0.001, -7.781], [0.0, 4.468, -7.884], [2.234, 4.468, -6.376], [-2.234, 4.468, -6.376], [2.234, 2.234, -4.653], [2.234, 6.702, -4.653], [0.0, 6.702, -2.929], [0.0, 2.234, -2.929], [0.0, 0.0, -1.464], [0.0, 4.468, -1.464], [2.234, 4.468, 0.0], [-2.234, 4.468, 0.0], [2.234, 2.234, 1.724], [2.234, 6.702, 1.724], [0.0, 6.702, 3.447], [0.0, 2.234, 3.447], [0.0, 0.0, 4.912], [0.0, 4.468, 4.912], [2.234, 4.468, 6.376], [-2.234, 4.468, 6.376], [2.226, 2.248, 8.097], [2.244, 6.657, 8.123], [-0.009, 6.751, 9.791], [-0.0, 2.439, 9.844], [2.248, 4.494, 11.882], [0.768, 8.119, 11.925], [1.445, 1.734, 12.152], [-0.324, 5.416, 12.202], [-1.215, 2.662, 12.213], [-1.269, 7.161, 14.044], [-0.283, 0.892, 14.048], [-2.062, 4.482, 14.092], [0.505, 3.536, 14.058], [1.417, 6.283, 14.11], [-1.224, 2.681, 16.04], [2.345, 4.471, 15.993], [1.461, 1.792, 16.027], [0.562, 8.051, 16.012], [-0.339, 5.369, 16.038], [1.441, 6.249, 17.96], [0.592, 3.552, 17.954], [-0.363, 0.906, 17.948], [-1.18, 7.178, 17.952], [-2.132, 4.48, 17.977], [-1.215, 2.692, 19.891], [2.351, 4.47, 19.918], [1.452, 1.788, 19.89], [0.562, 8.037, 19.905], [-0.33, 5.374, 19.884]]}}], "notes_on_the_results": {"notes": ["in cell 1 the two interfaces together are rich in the semiconductor's anions, as the search could choose among a face's endings and add atoms; a real contact with fewer to draw on could have another barrier", "the search could add or remove atoms at the chemical potentials given, as if from a reservoir, and the interface energy includes what that gained; had the two crystals been their only source, with pure elements left over or the alloy's proportions shifted, the same cells would give 1.23 J/m², or less if those elements reacted in turn", "along (001) this ordered alloy is a stack of pure planes, and the search tried only three of each face's four endings, so which parent compound's layer meets the contact, and a surplus of up to a plane, may come from that limit or from only a slight preference"]}, "run_times": ["structure search with the learned potential PET-MAD (64 atoms): 402 s on 16 vCPUs (Intel Xeon).", "r²SCAN relaxation of a contact's cell in our DFT code (64 atoms): 182 s on 16 vCPUs (Intel Xeon).", "r²SCAN single point of a contact's cell in our DFT code (64 atoms): 151 s on 16 vCPUs (Intel Xeon).", "r²SCAN single point of the bulk semiconductor in our DFT code (4 atoms): 4 s on 16 vCPUs (AMD EPYC).", "r²SCAN single points of the bulk references in our DFT code, 4 runs (1 to 4 atoms): 5 to 6 s each on 8 vCPUs (AMD EPYC, Intel Xeon).", "r²SCAN single points of the bulk references in our DFT code, 3 runs (2 to 3 atoms): 4 to 6 s each on 16 vCPUs (AMD EPYC)."]}